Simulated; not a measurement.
{"material": "amorphous Hf₀.₈Al₀.₂O₁.₁₆N₀.₅ on 4H-SiC", "family": "amorphous insulators on GaN and silicon carbide", "design": {"channel": "4H-SiC", "host": "Hf", "guest": "Al", "share": 0.2, "nitrogen": 0.3}, "what": "one cell of amorphous Hf₀.₈Al₀.₂O₁.₁₆N₀.₅", "formula": "Al8Hf32N20O46", "method": "Quenched from the melt with the learned potential PET-MAD, which also gave the vibrations, and relaxed with its cell in r²SCAN (our DFT code). The gap with vibrations is from one snapshot, so its difference from the gap at rest is noisy. A gap is at Γ. It passes over one filled level for every 20 anions, and up to as many empty ones that are spread over fewer than ten atoms. The optical permittivity is from r²SCAN in VASP.", "check_against_measurements": {"summary": "Barriers for holes were compared with 18 photoemission values from three groups, mostly of simple oxides on GaN. A change of insulator within one group's values was 0.63 eV off, against 1.03 eV for predicting no change, but among the metal oxides alone it was hardly better than predicting no change. Barriers for electrons failed the same check (1.6 eV off, no better than no change), and oxynitrides, the interface's own dipole and the other properties are unchecked.", "properties": {"barrier for holes": {"bar": "missed, with an error in a change of 0.63 eV, where 0.5 was allowed and predicting no change gives 1.03", "least_change_taken_as_resolved": "0.65 eV"}}, "failed": {"barrier for electrons": "an error in a change of 1.63 eV, against a bar of 0.50 and 1.60 for predicting no change"}}, "known_limit": "Against 12 measured cases on GaN and SiC, ten of this method's conduction edges were within about 0.8 eV, as often high as low. MgO's was about 3 eV too low, and that of an oxide of Al and Ti 1.5 eV too high. So a change in the barrier for electrons between insulators was no better than predicting none.", "caveats": ["By our own rule, a cell is partly crystallised if its cations' strongest Bragg peak is over half a perfect crystal's. Glassy ones have 0.15 to 0.4 of it, and some lie between.", "The hybrid's gaps of these glasses can miss those of real films by about 2 eV either way. Silica's is 9.9 eV against a measured 8.9 (Afanas'ev and Stesmans, 2000), and MgO's barriers on GaN are 2.3 eV for holes and 0.1 for electrons, against a measured 1.2 and 2.8 (Supardan and colleagues, 2019)."], "quench_ps": 14.1, "partly_crystallised": false, "density_g_cm3": 8.452, "optical_permittivity_zz": 4.726, "gap_ev": {"r2scan": 3.518, "hse06": 4.391, "dielectric_dependent_pbe0": 4.814, "dielectric_dependent_pbe0_with_vibrations": 4.524}, "cations": {"Al": {"anions_around": 4.375, "median_bond_angstrom": 1.835}, "Hf": {"anions_around": 6.156, "median_bond_angstrom": 2.127}}, "largest_force_left_ev_angstrom": 0.015, "structure_from_learned_potential": {"lattice_angstrom": [[11.111, 0.0, 0.0], [0.0, 11.111, 0.0], [0.0, 0.0, 11.111]], "sites_fractional": [["O", 0.6784, 0.7615, 0.8792], ["O", 0.8309, 0.3022, 0.9641], ["O", 0.7214, 0.5587, 0.4789], ["O", 0.4442, 0.908, 0.707], ["N", 0.2323, 0.6819, 0.1152], ["N", 0.7358, 0.2207, 0.3036], ["Hf", 0.5745, 0.1763, 0.1976], ["Hf", 0.816, 0.6204, 0.8252], ["Hf", 0.8062, 0.8675, 0.5444], ["O", 0.5527, 0.1308, 0.6254], ["Hf", 0.2515, 0.4833, 0.119], ["O", 0.8836, 0.076, 0.8026], ["N", 0.7262, 0.833, 0.3728], ["Hf", 0.8883, 0.8234, 0.265], ["Hf", 0.0575, 0.416, 0.3225], ["O", 0.9486, 0.9212, 0.6554], ["Hf", 0.9998, 0.0092, 0.0655], ["Hf", 0.4377, 0.2737, 0.6481], ["N", 0.8798, 0.4942, 0.6882], ["O", 0.4176, 0.419, 0.5492], ["Al", 0.9625, 0.3551, 0.7282], ["Hf", 0.3774, 0.9915, 0.0789], ["Hf", 0.388, 0.6999, 0.2592], ["O", 0.1012, 0.9345, 0.842], ["N", 0.0423, 0.128, 0.46], ["N", 0.8933, 0.4079, 0.4081], ["Hf", 0.1259, 0.7392, 0.4611], ["O", 0.3159, 0.9783, 0.4421], ["O", 0.5888, 0.5939, 0.2935], ["N", 0.9473, 0.7467, 0.8505], ["Al", 0.625, 0.6954, 0.4149], ["O", 0.2323, 0.3393, 0.2457], ["O", 0.0486, 0.1744, 0.9951], ["O", 0.0588, 0.3836, 0.8549], ["Hf", 0.6613, 0.1496, 0.4687], ["N", 0.0633, 0.497, 0.1364], ["Al", 0.5677, 0.0068, 0.7188], ["N", 0.8999, 0.0005, 0.2201], ["O", 0.9208, 0.7514, 0.4485], ["Al", 0.3897, 0.0847, 0.3587], ["N", 0.7657, 0.7558, 0.1293], ["O", 0.6362, 0.3296, 0.5041], ["O", 0.0186, 0.8116, 0.1004], ["Hf", 0.9084, 0.5722, 0.5144], ["Hf", 0.1976, 0.1902, 0.1357], ["Hf", 0.1032, 0.7488, 0.7463], ["Al", 0.1707, 0.8416, 0.1801], ["N", 0.2952, 0.7085, 0.4192], ["O", 0.178, 0.3689, 0.4588], ["N", 0.2232, 0.8421, 0.6377], ["Hf", 0.2755, 0.9697, 0.7807], ["O", 0.3617, 0.2102, 0.4601], ["Hf", 0.3773, 0.8352, 0.523], ["Hf", 0.3506, 0.699, 0.9655], ["O", 0.494, 0.7069, 0.0871], ["O", 0.5039, 0.8072, 0.3486], ["O", 0.3484, 0.8787, 0.9264], ["O", 0.2896, 0.1085, 0.9281], ["N", 0.6409, 0.5067, 0.9655], ["O", 0.3495, 0.3507, 0.7909], ["O", 0.3737, 0.5129, 0.9838], ["O", 0.4492, 0.6559, 0.8104], ["Hf", 0.0428, 0.6555, 0.0118], ["Al", 0.7072, 0.376, 0.0363], ["O", 0.7796, 0.7167, 0.6546], ["O", 0.7458, 0.4524, 0.1708], ["O", 0.6377, 0.5572, 0.7326], ["O", 0.2954, 0.1404, 0.6904], ["Hf", 0.7481, 0.1836, 0.8469], ["O", 0.0612, 0.5812, 0.3924], ["Al", 0.6029, 0.9177, 0.2894], ["Hf", 0.2035, 0.2519, 0.8393], ["N", 0.8128, 0.0573, 0.4932], ["Hf", 0.5924, 0.7381, 0.7129], ["O", 0.8563, 0.9453, 0.9659], ["O", 0.0164, 0.2542, 0.2102], ["O", 0.6637, 0.9058, 0.6515], ["O", 0.6293, 0.045, 0.8576], ["Hf", 0.9976, 0.3622, 0.0221], ["O", 0.3345, 0.8679, 0.1995], ["N", 0.0762, 0.2361, 0.6862], ["Hf", 0.6501, 0.6149, 0.1209], ["N", 0.8162, 0.2619, 0.6917], ["Hf", 0.501, 0.4825, 0.8518], ["O", 0.0824, 0.8319, 0.3134], ["O", 0.058, 0.6459, 0.6117], ["O", 0.1798, 0.6591, 0.8819], ["O", 0.9101, 0.5347, 0.9609], ["O", 0.5831, 0.3327, 0.7583], ["Hf", 0.9089, 0.1463, 0.33], ["Hf", 0.6969, 0.8822, 0.0135], ["Hf", 0.3694, 0.3823, 0.3808], ["Hf", 0.7129, 0.4087, 0.3456], ["O", 0.2087, 0.3306, 0.0149], ["Al", 0.9347, 0.9191, 0.8216], ["N", 0.3759, 0.1392, 0.1953], ["O", 0.5217, 0.3323, 0.2908], ["O", 0.6232, 0.2423, 0.0349], ["N", 0.5737, 0.9774, 0.1252], ["O", 0.5307, 0.7159, 0.5475], ["Hf", 0.7117, 0.4149, 0.6421], ["Hf", 0.9351, 0.1129, 0.6231], ["O", 0.3593, 0.5202, 0.2601], ["Hf", 0.1789, 0.2071, 0.5347], ["N", 0.1716, 0.0039, 0.1254], ["N", 0.5519, 0.0588, 0.3595]]}, "structure_after_r2scan": {"lattice_angstrom": [[11.068, 0.211, 0.119], [0.211, 11.2, 0.096], [0.119, 0.096, 11.011]], "sites_fractional": [["O", 0.6747, 0.7597, 0.8783], ["O", 0.8331, 0.3012, 0.9564], ["O", 0.7171, 0.5621, 0.4765], ["O", 0.4487, 0.9091, 0.715], ["N", 0.2307, 0.6801, 0.1177], ["N", 0.7351, 0.2228, 0.3018], ["Hf", 0.5741, 0.1797, 0.1978], ["Hf", 0.8164, 0.6184, 0.8237], ["Hf", 0.8097, 0.8667, 0.5417], ["O", 0.5628, 0.1328, 0.6332], ["Hf", 0.2502, 0.4833, 0.1234], ["O", 0.8702, 0.0723, 0.7971], ["N", 0.7261, 0.8347, 0.372], ["Hf", 0.8885, 0.8276, 0.257], ["Hf", 0.0541, 0.4037, 0.325], ["O", 0.9533, 0.9146, 0.6564], ["Hf", 0.01, 0.0124, 0.0471], ["Hf", 0.4402, 0.2752, 0.6507], ["N", 0.882, 0.4901, 0.687], ["O", 0.4134, 0.4221, 0.553], ["Al", 0.9647, 0.3473, 0.7262], ["Hf", 0.3833, 0.9895, 0.0833], ["Hf", 0.3929, 0.698, 0.2601], ["O", 0.09, 0.9422, 0.8582], ["N", 0.0429, 0.1337, 0.4533], ["N", 0.8868, 0.4101, 0.4125], ["Hf", 0.1218, 0.7222, 0.4477], ["O", 0.3081, 0.9939, 0.4535], ["O", 0.5867, 0.5981, 0.2915], ["N", 0.941, 0.747, 0.8518], ["Al", 0.6243, 0.6998, 0.4129], ["O", 0.2332, 0.3368, 0.2467], ["O", 0.0571, 0.1785, 0.9854], ["O", 0.0608, 0.382, 0.8482], ["Hf", 0.6637, 0.1501, 0.4676], ["N", 0.0602, 0.498, 0.1374], ["Al", 0.5706, 0.005, 0.7238], ["N", 0.8996, 0.0019, 0.2093], ["O", 0.9216, 0.7487, 0.442], ["Al", 0.3932, 0.0887, 0.3649], ["N", 0.769, 0.7528, 0.1254], ["O", 0.6336, 0.3308, 0.504], ["O", 0.0226, 0.8159, 0.0937], ["Hf", 0.903, 0.5746, 0.5172], ["Hf", 0.2021, 0.1885, 0.1327], ["Hf", 0.0971, 0.7558, 0.7421], ["Al", 0.1713, 0.8414, 0.1747], ["N", 0.299, 0.7141, 0.4247], ["O", 0.1771, 0.3564, 0.4632], ["N", 0.2279, 0.8525, 0.655], ["Hf", 0.2751, 0.9689, 0.7888], ["O", 0.3723, 0.2124, 0.4692], ["Hf", 0.3702, 0.8401, 0.5259], ["Hf", 0.346, 0.6979, 0.9649], ["O", 0.4929, 0.7038, 0.0832], ["O", 0.5025, 0.8105, 0.3446], ["O", 0.3457, 0.8779, 0.9345], ["O", 0.2962, 0.1143, 0.9457], ["N", 0.6424, 0.5078, 0.9609], ["O", 0.3524, 0.3487, 0.7951], ["O", 0.3745, 0.512, 0.9857], ["O", 0.4461, 0.656, 0.8075], ["Hf", 0.039, 0.6576, 0.0118], ["Al", 0.7092, 0.3759, 0.0333], ["O", 0.7843, 0.7108, 0.6467], ["O", 0.7467, 0.4498, 0.167], ["O", 0.638, 0.5572, 0.7287], ["O", 0.3036, 0.1374, 0.7019], ["Hf", 0.7366, 0.1892, 0.8456], ["O", 0.065, 0.5681, 0.3923], ["Al", 0.6024, 0.9192, 0.2898], ["Hf", 0.2052, 0.2507, 0.843], ["N", 0.8181, 0.055, 0.4892], ["Hf", 0.5896, 0.7384, 0.7131], ["O", 0.852, 0.9477, 0.9694], ["O", 0.0142, 0.2565, 0.2043], ["O", 0.6691, 0.9034, 0.6552], ["O", 0.6279, 0.0437, 0.8633], ["Hf", 0.9975, 0.3662, 0.0202], ["O", 0.3323, 0.8633, 0.199], ["N", 0.08, 0.2224, 0.6881], ["Hf", 0.6534, 0.6164, 0.1158], ["N", 0.8197, 0.2619, 0.687], ["Hf", 0.5019, 0.4829, 0.8507], ["O", 0.0803, 0.8284, 0.3079], ["O", 0.0571, 0.653, 0.6107], ["O", 0.1766, 0.6651, 0.8809], ["O", 0.9108, 0.5344, 0.96], ["O", 0.5901, 0.3308, 0.7614], ["Hf", 0.9095, 0.1398, 0.3216], ["Hf", 0.6959, 0.8826, 0.009], ["Hf", 0.3626, 0.3834, 0.3867], ["Hf", 0.7114, 0.4111, 0.3452], ["O", 0.2057, 0.336, 0.0162], ["Al", 0.9257, 0.9194, 0.823], ["N", 0.3758, 0.1358, 0.201], ["O", 0.5151, 0.331, 0.2875], ["O", 0.6255, 0.2447, 0.0308], ["N", 0.5737, 0.976, 0.1265], ["O", 0.5291, 0.7244, 0.5474], ["Hf", 0.714, 0.4141, 0.6373], ["Hf", 0.9346, 0.1122, 0.6217], ["O", 0.3527, 0.5222, 0.2678], ["Hf", 0.1844, 0.1901, 0.5344], ["N", 0.1701, 0.0061, 0.1282], ["N", 0.5557, 0.06, 0.3628]]}, "run_times": ["r²SCAN and HSE06 on the channel's crystal in our DFT code (8 atoms): 8 s on 16 vCPUs (Intel Xeon).", "melt, quench and vibrations of the glass with PET-MAD, 6 runs (106 atoms): 945 to 2,847 s each on 4 vCPUs (AMD EPYC, Intel Xeon).", "r²SCAN relaxation of the glass in our DFT code, 6 runs (106 atoms): 215 to 670 s each on 16 vCPUs (AMD EPYC, Intel Xeon).", "levels of the glass in our DFT code, once with HSE06 and twice with dielectric-dependent PBE0, 6 runs (106 atoms): 436 to 1,176 s each on 16 vCPUs (AMD EPYC, Intel Xeon).", "melt and quench of the insulator on the channel with PET-MAD, 10 runs (279 atoms): 593 to 1,929 s each on 16 vCPUs (AMD EPYC, Intel Xeon).", "r²SCAN relaxation of the stack in our DFT code, 10 runs (375 atoms): 245 to 558 s each on 16 vCPUs (AMD EPYC, Intel Xeon)."]}